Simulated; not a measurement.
{"formula": "PtVTe5", "space_group": "Cmcm", "property": "relaxed structure and formation energy", "method": {"name": "r²SCAN+rVV10", "program": "our DFT code", "known_error": "On layered crystals in our tests, it missed measured formation enthalpies by 0.08 eV per atom and volumes by 1.9% on average. Its competing phases and elements may have used any of our builds. Put on one zero, their energies agreed within 0.13 meV per atom in nine of ten, but about one magnetic run in fifty ended in another state."}, "notes": ["A learned potential took the relaxation's first steps, and DFT finished it. No distortion of lower symmetry was looked for, except any that an order of spins or orbitals brings, so the crystal may be unstable against one.", "The values with spin–orbit coupling rest on a further run, with no atom moved and the spins started along c. All the others leave it out. In our tests on six compounds, our DFT code and VASP differed by 0.01 eV per atom on average in the coupling's effect on the formation energy.", "The hull is built from a list of measured and predicted phases of these elements, in the same method. Most of those were relaxed by a learned potential and then loosely by DFT, which in a few left the potential's cell as it was.", "In our tests the cohesive energies of 22 transition metals missed by 0.4 eV per atom on average, and a compound carries its elements' errors in proportion.", "The states at the Fermi level are averaged over about 0.1 eV.", "A label such as Te1 counts that element's sites, in the structure's order.", "The formation energy is relative to fcc Pt, bcc V and trigonal Te.", "Our list of phases has no other structure of this formula, so none was compared.", "r²SCAN+rVV10 can give a metal moments that are too large, or that the real one lacks, and can choose the wrong order."], "values": {"formation_energy_eV_per_atom": -0.311, "energy_above_hull_meV_per_atom": 106, "cohesive_energy_eV_per_atom": 3.68, "band_gap_eV": 0.0, "states_at_fermi_level_per_eV_per_atom": 0.35, "unenhanced_sommerfeld_coefficient_mJ_per_K2_per_mol_of_atoms": 0.82, "density_g_per_cm3": 7.82, "volume_Å3_per_atom": 26.82, "magnetic_order": "antiferromagnetic", "kind_of_order_is_decided_in_this_method": true, "net_moment_μB_per_formula_unit": 0.0, "formation_energy_with_spin_orbit_eV_per_atom": -0.3, "band_gap_with_spin_orbit_eV": 0.0, "states_at_fermi_level_with_spin_orbit_per_eV_per_atom": 0.38, "dimensions_of_bonding": 2, "is_polar": false, "nearest_neighbours_Å": {"Pt–Te": 2.67, "V–Te": 2.75}, "neighbours": {"Pt": "6 Te (2 at 2.67 and 4 at 2.69 Å) [PtTe₆ octahedron, angles 81 to 99°]", "V": "8 Te (2 at 2.75, 4 at 2.82 and 2 at 2.87 Å)", "Te1": "2 V at 2.75 Å (84° apart) and 4 Te at 3.24 Å", "Te2": "1 Pt at 2.67 Å, 2 V at 2.82 Å and 1 Te at 3.08 Å", "Te3": "2 Pt at 2.69 Å, 1 V at 2.87 Å and 2 Te at 3.24 Å"}, "shortest_distances_of_other_pairs_Å": {"Pt–Pt": 3.7, "V–V": 3.7}, "lowest_mixture_of_other_formulas": [{"formula": "PtTe2", "space_group": "P-3m1", "share_of_atoms": 0.429, "formation_energy_eV_per_atom": -0.427, "structure_is_from": "the Materials Project"}, {"formula": "VTe2", "space_group": "Pa-3", "share_of_atoms": 0.429, "formation_energy_eV_per_atom": -0.547, "structure_is_by_analogy": true}, {"formula": "Te", "share_of_atoms": 0.143}], "energy_above_that_mixture_meV_per_atom": 106}, "structure": {"cell": {"a": 3.7, "b": 13.142, "c": 15.443}, "sites": [["Pt", "4a", 0, 0, 0], ["V", "4c", 0, 0.4886, 0.25], ["Te", "4c", 0, 0.8334, 0.25], ["Te", "8f", 0, 0.0997, 0.1503], ["Te", "8f", 0, 0.3897, 0.0842]], "relaxed_in": "r²SCAN+rVV10", "before_relaxation": {"source": "a guess, made by putting other elements into another crystal's structure, and relaxing or resizing it with learned potentials", "space_group": "Cmcm", "cell": {"a": 3.756, "b": 13.91, "c": 15.3}, "sites": [["Pt", "4a", 0, 0, 0], ["V", "4c", 0, 0.4936, 0.25], ["Te", "4c", 0, 0.8473, 0.25], ["Te", "8f", 0, 0.0993, 0.1505], ["Te", "8f", 0, 0.3977, 0.085]]}}, "notes_on_the_results": {"notes": ["Through its 6 Te, Pt shares edges with 2 Pt and 4 V. Through its 8 Te, V shares faces with 2 V, and edges with 4 Pt.", "The strongest bonds, judged by their lengths, form layers, and the shortest contact between those is Te–Te at 3.90 Å."]}, "run_times": {"relaxation_and_ground_state": ["The learned potential PET-OMat, first guess at the structure, which DFT may not use (14 atoms): 7 s on 4 vCPUs (Intel Xeon).", "Our DFT code, r²SCAN+rVV10 single point, 3 runs (14 atoms): from 24 s (96 k-points, light settings) to 35 s (24 k-points, spin-polarised) on 4 vCPUs (Intel Xeon), summing to 83 s.", "Our DFT code, r²SCAN+rVV10 single point, 14 runs (spin-polarised, light settings): from 23 s (28 atoms, 48 k-points) to 3.2 min (56 atoms, 36 k-points) on 16 vCPUs, summing to 13 min.", "Our DFT code, r²SCAN+rVV10 relaxation, 7 runs (spin-polarised): from 90 s (14 atoms, 120 k-points, 6 steps) to 3.3 min (28 atoms, 120 k-points, 5 steps) on 16 vCPUs (Intel Xeon), summing to 17 min.", "Our DFT code, r²SCAN+rVV10 single point with band energies (28 atoms, 120 k-points, bands at 124 k-points, spin-polarised): 3.9 min on 16 vCPUs (Intel Xeon).", "Our DFT code, r²SCAN+rVV10 single point with density of states (28 atoms, 24 k-points, 192-point k-mesh for the density of states, spin-polarised): 4.3 min on 16 vCPUs (Intel Xeon).", "Our DFT code, r²SCAN+rVV10+SOC single point with density of states (28 atoms, 24 k-points, 192-point k-mesh for the density of states): 6.9 min on 16 vCPUs (Intel Xeon).", "Together these used 12 vCPU-hours."]}}